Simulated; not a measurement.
{"formula": "NiVSbO6", "space_group": "P-31c", "property": "altermagnetism and spin splitting", "method": {"name": "r²SCAN+U (U = 2.4 eV on Ni and 1 eV on V)", "program": "dft", "known_error": "Its classing of a given order agreed with a second analysis for all 137 antiferromagnets in our tests, so it is as sure as the calculated order and structure."}, "notes": ["These values belong to the calculated collinear order, which may well not be the real one, and another order would have others.", "The values leave out spin–orbit coupling.", "The remaining notes are on the crystal's structure and ground state.", "In our tests on oxides of divalent Mn or Ni, the gap in r²SCAN with a U was mostly too narrow, by up to 1.8 eV.", "r²SCAN+U can choose the wrong magnetic order, or give one to a crystal that really has none."], "structure": {"cell": {"a": 5.021, "c": 8.791}, "sites": [["Ni", "2b", 0, 0, 0], ["V", "2c", "1/3", "2/3", 0.25], ["Sb", "2d", "2/3", "1/3", 0.25], ["O", "12i", 0.015, 0.3604, 0.1319]], "relaxed_in": "r²SCAN+U (U = 2.4 eV on Ni and 1 eV on V)", "starting_structure": "a calculated one from the Alexandria database"}, "values": {"is_altermagnet": false, "largest_spin_moment_within_a_sphere_μB": 1.74, "best_other_order_less_best_altermagnet_meV_per_magnetic_atom": -0.6}, "ground_state": {"method": "r²SCAN+U", "program": "dft", "energy_above_hull_meV_per_atom": 144, "magnetic_order": "antiferromagnetic"}, "notes_on_the_results": {"notes": ["In the calculated order, spins are parallel out to 4.40 Å, and opposed in 2/3 of the Ni–Ni pairs at 5.02 Å and in 2/3 at 6.67 Å. The real crystal's pattern can be another.", "It isn't an altermagnet, since a translation takes one spin's atoms to the other's, which makes the two spins' bands the same at every k-point. Of the orders that were searched, the best altermagnet lies 0.6 meV per Ni higher. That compares the best order of each sort on the structure and k-points of the search's rougher runs, and so leaves out what each gains by relaxing."]}}